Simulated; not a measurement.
{"formula": "Rb2Se", "space_group": "Fm-3m", "property": "relaxed structure and formation energy", "method": {"name": "r²SCAN+rVV10", "program": "dft", "known_error": "On compounds with a large volume per atom in our tests, it missed measured formation enthalpies by 0.06 eV per atom and volumes by 1.7% on average. Its competing phases and elements may have used one too. Put on one zero, their energies agreed within 0.13 meV per atom in nine of ten, but about one magnetic run in fifty ended in another state."}, "notes": ["A learned potential took the relaxation's first steps, and DFT finished it. No distortion of lower symmetry was looked for, except any that an order of spins or orbitals brings, so the crystal may be unstable against one.", "The hull is built from a list of measured and predicted phases of these elements, in the same method. Most of those were relaxed by a learned potential and then loosely by DFT, which in a few left the potential's cell as it was.", "The formation energy is relative to bcc Rb and trigonal Se.", "The gap in r²SCAN+rVV10 is typically 20 to 30% too narrow, by our tests."], "structure": {"cell": {"a": 7.98}, "sites": [["Rb", "8c", 0.25, 0.25, 0.25], ["Se", "4a", 0, 0, 0]], "relaxed_in": "r²SCAN+rVV10", "before_relaxation": {"source": "a measured one from the Crystallography Open Database", "space_group": "Fm-3m", "cell": {"a": 8.019}, "sites": [["Rb", "8c", 0.25, 0.25, 0.25], ["Se", "4a", 0, 0, 0]]}}, "values": {"formation_energy_eV_per_atom": -1.261, "energy_above_hull_meV_per_atom": 0, "cohesive_energy_eV_per_atom": 2.72, "band_gap_eV": 2.12, "gap_is_direct": false, "least_direct_gap_eV": 2.46, "density_g_per_cm3": 3.27, "volume_Å3_per_atom": 42.34, "magnetic_order": "none", "dimensions_of_bonding": 3, "is_polar": false, "nearest_neighbours_Å": {"Rb–Se": 3.46}, "neighbours": {"Rb": "4 Se at 3.46 Å [RbSe₄ tetrahedron]", "Se": "8 Rb at 3.46 Å [SeRb₈ cube]"}, "shortest_distances_of_other_pairs_Å": {"Rb–Rb": 3.99}, "lowest_mixture_of_other_formulas": [{"formula": "Rb5Se3", "space_group": "I4/m", "share_of_atoms": 0.889, "formation_energy_eV_per_atom": -1.237, "structure_is_by_analogy": true}, {"formula": "Rb", "share_of_atoms": 0.111}], "energy_above_that_mixture_meV_per_atom": -161}, "measured": ["Measured at an unlisted temperature: a = 8.019 Å (Sommer and Hoppe, Zeitschrift für anorganische und allgemeine Chemie 429, 118, 1977; COD 1535077). The relaxed volume is 1.4% smaller.", "Measured: cohesive energy 2.78 eV per atom (heats of formation).", "Measured: density 3.22 g/cm³.", "Measured: volume 42.97 Å³/atom (diffraction)."], "notes_on_the_results": {"notes": ["Another structure of this formula, one built by analogy with a form of Cs₂Se, in space group Pnma, lies 3 meV per atom below the crystal, which counts as a tie, and its volume is about 10% smaller.", "The relaxed crystal is itself among the listed phases, one from the Materials Project, and the Materials Project or the COD lists a sample in its space group.", "No moments survive from a start with parallel spins.", "The band gap is indirect, from X to Γ. The least direct gap lies at Γ."]}, "run_times": {"relaxation_and_ground_state": ["r²SCAN+rVV10 single point (3 atoms, 4×4×4 k-mesh, spin-polarised): 6 s on 4 vCPUs (AMD EPYC).", "r²SCAN+rVV10 relaxation, 2 runs (3 atoms): 6 s (4×4×4 k-mesh, 4 steps) and 6 s (7×7×7 k-mesh, 2 steps) on 4 vCPUs (AMD EPYC).", "r²SCAN+rVV10 single point with band energies, 2 runs (3 atoms, 4×4×4 k-mesh): 4 s (bands at 6 k-points) and 6 s (bands at 33 k-points) on 4 vCPUs (AMD EPYC).", "Together these used 1.9 vCPU-minutes."]}}